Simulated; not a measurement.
{"formula": "CdZnSe2", "space_group": "Pmn2_1", "property": "point defect", "of": {"defect": "Cd on Zn's site"}, "method": {"name": "DD-RSH-CAM supercell at one k-point, with the atoms held where r²SCAN+rVV10 left them after a search in PBEsol, and corrected for its size", "program": "VASP 6.6.1, with our DFT code for the band gap and the permittivities, and pydefect 0.10.1 for the correction", "known_error": "This sort of defect wasn't checked systematically, but donors' levels deeper than 0.1 eV were 0.4 eV from measured ones on average, and anion vacancies' 0.2 eV."}, "notes": ["Charges from +2 to −2 were calculated, in a supercell of 48 atoms whose images lie 9.9 Å apart. There, at one mean-value k-point, away from Γ, VASP relaxed 15 defect structures with PBEsol, and then, with r²SCAN+rVV10, the best at each charge that the defect held. A relaxation stops, often at its first step in the second functional, once it is predicted to gain under 4 meV more in the first or 8 meV in the second, and that gain is counted. One that runs out of steps may have up to 50 meV left. The size correction (after Kumagai and Oba) uses a static permittivity of 9.4 to 9.8 by axis.", "An electron that might trap itself beside it wasn't sought. Only the nearest neighbours are listed, so longer bonds may be left out.", "The remaining notes are on the crystal's structure and ground state.", "The gap in r²SCAN+rVV10 is typically 20 to 30% too narrow, by our tests."], "values": {"host_band_gap_eV": 2.41, "stable_charges": [0], "transition_levels": []}, "structure": {"cell": {"a": 4.119, "b": 7.26, "c": 6.751}, "sites": [["Cd", "2a", 0, 0.0935, 0], ["Zn", "2a", 0, 0.4228, 0.4973], ["Se", "2a", 0, 0.1042, 0.6106], ["Se", "2a", 0, 0.4351, 0.1325]], "relaxed_in": "r²SCAN+rVV10", "starting_structure": "a calculated one from the Alexandria database"}, "ground_state": {"method": "r²SCAN+rVV10", "program": "our DFT code", "energy_above_hull_meV_per_atom": 17, "magnetic_order": "none"}, "notes_on_the_results": {"notes": ["VASP then ran DD-RSH-CAM on one of the defect's structures and on the perfect cell, with the atoms held. Those are the states that were stable in r²SCAN or might become so, and the hybrid hasn't tested any other charge. The valence-band top is the perfect cell's highest level, moved by r²SCAN's step from its k-point to the true top, and the gap of 2.4 eV is DD-RSH-CAM's by our DFT code. DD-RSH-CAM's share of exact exchange falls from 100% at short range to 16% at long range, which is the inverse of the crystal's electronic permittivity, and is half way between at 0.4 Å.", "The defect is neutral at every Fermi level, with no level found in the gap. No positive state was found to be stable in the gap. No negative state was found to be stable in the gap.", "Counting from the valence-band top, the study from r²SCAN+rVV10's energies, in HSE06's gap of 1.8 eV, has no level in the gap.", "At a charge of 0, it has 4 Se at 2.60 to 2.63 Å, where Zn had 4 Se at 2.44 to 2.48 Å.", "The remaining notes are on the crystal's structure and ground state.", "Another structure of this formula, one built by analogy in space group I-42d, lies 13 meV per atom below the crystal."]}, "run_times": {"this_property": ["Our DFT code, r²SCAN DFPT permittivity and Born charges with their ground state (8 atoms, 128 k-points, further k-points of its own for the field's response): 1.7 min on 16 vCPUs (AMD EPYC).", "Our DFT code, RPA@r²SCAN dielectric matrix at one q-point with its ground state (8 atoms, 2 k-points, 842 empty bands, 150 eV screening cutoff): 16 s on 16 vCPUs (AMD EPYC).", "Our DFT code, DD-RSH-CAM single point (8 atoms, 108 k-points): 2.4 min on 16 vCPUs (AMD EPYC).", "Our DFT code, r²SCAN single point, 2 runs (8 atoms): 6 s (54 k-points) and 13 s (180 k-points) on 4 vCPUs (AMD EPYC).", "Our DFT code, r²SCAN single point with band energies, 3 runs (8 atoms): from 7 s (54 k-points, bands at 4 k-points) to 16 s (108 k-points, bands at 4 k-points) on 4 vCPUs (AMD EPYC), summing to 36 s.", "Our DFT code, HSE06 single point (8 atoms, 108 k-points): 83 s on 16 vCPUs (AMD EPYC).", "Our DFT code, r²SCAN DFPT Γ-point phonons, permittivity and Born charges with their ground state (8 atoms, 128 k-points, further k-points of its own for the field's response): 2.5 min on 16 vCPUs (AMD EPYC).", "pydefect, finite-size charge corrections, 12 runs: 2 s each on 4 vCPUs (AMD EPYC), summing to 24 s.", "Its runs, timed or not, include those on the perfect crystal, and the semilocal search for the defect's structures."]}}